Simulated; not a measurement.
{"material": "amorphous SiO₂/largely crystalline HfO₂ with an oxide layer of 75% Zr and 25% Dy", "family": "dipole layers between amorphous silica and largely crystalline hafnia", "design": {"dopant": "Dy", "codopant": "Zr", "share": 75}, "added_cations_1e14_per_cm2": {"Dy": 1.81, "Zr": 5.44}, "method": "Learned potentials made this structure. NEP89 quenched the two films, and PET-MAD relaxed them, and then, with every mass set to 25 u, melted the middle of the stack at 5000 K, held it at 3200 K for 4.5 ps, cooled it to 1400 K in 9 ps and then to 100 K, and relaxed it. r²SCAN in our DFT code at 500 eV (PAW, Γ point, dipole correction) then relaxed it for up to 12 steps, towards 0.12 eV/Å. Atoms tagged 0 stayed where the potentials put them, and those tagged 2 moved as one body. The undoped stacks' and crystalline oxides' values were calculated beforehand in our DFT code, with the same PAW files. A threshold shift is the vacuum step of a blank, which is the same stack with a layer of HfO₂, less this stack's. The learned potential is poor for open 4f shells, so it melted Y in place of Dy, and only the DFT relaxation tells the two apart. There Dy is trivalent, with its 4f electrons held in the core, so their levels are left out of the gap.", "check_against_measurements": "This method missed its check: for six elements, differences between mean shifts were 0.32 V off, where 0.25 was allowed and predicting no change gives 0.44. That supports a large change's direction, and not its size. The other quantities are unchecked. Measured with Dy alone, in other stacks: about −0.25 V from a 1 nm cap, of which an unknown share reached the interface (Van Elshocht et al., Journal of Vacuum Science and Technology B 27, 209, 2009). No measured shift was compared for Zr.", "limits": "There is no silicon channel, gate metal or fixed charge, and the layer was put at the interface by hand. The potentials have no explicit long-range electrostatics. PET-MAD's energies favour large dipoles more than r²SCAN's do, so it probably exaggerates differences between layers. The slab's free faces can set its gap. The melt's height is fixed by an assumed volume for each oxide, which the added thickness mostly repeats.", "note": "This is one small glass. Its step scatters from glass to glass by 0.6 to 1.2 V, depending on the layer, so only the mean of many is a prediction. A state's shares are as our DFT code divides it among the atoms, and another division would give other shares.", "caution": "Some of these results are doubtful; see the notes after them.", "zero_of_the_shifts": "The blank only adds HfO₂ to HfO₂, which should shift nothing, yet its vacuum step lies 0.26 ± 0.05 V from that of the stack with no layer, for an unknown cause. So the zero of these shifts is unsure by about that much, and those from the blank were mostly more negative than the measured ones. This layer's mean shift is negative from the blank and positive from the stack with no layer, so the calculation doesn't show which way it moves a threshold.", "threshold_shift_of_all_cells_V": {"mean": -0.199, "standard_error": 0.063, "cells": 128, "mean_from_the_stack_with_no_layer": 0.065}, "r2SCAN": {"vacuum_step_hafnia_less_silica_eV": -0.568, "slab_gap_eV": 4.178, "highest_filled_state_shares": {"O": 0.95, "Si": 0.0, "Hf": 0.04, "Dy": 0.0, "Zr": 0.0}, "lowest_empty_state_shares": {"O": 0.36, "Si": 0.03, "Hf": 0.05, "Dy": 0.02, "Zr": 0.54}, "threshold_shift_V": -1.356, "largest_force_left_eV_per_angstrom": 0.077, "dopants": {"Dy": {"effective_coordination_number": 4.85, "oxygen_bond_angstrom": 2.24, "share_of_its_oxygens_on_Si": 0.45, "share_of_its_oxygens_on_Hf": 0.45}, "Zr": {"effective_coordination_number": 5.76, "oxygen_bond_angstrom": 2.108, "share_of_its_oxygens_on_Si": 0.23, "share_of_its_oxygens_on_Hf": 0.65}}, "Si_O_Si_bridges": 44, "oxygens_on_one_Si": 8, "O_O_bonds": 0}, "structure_from_the_learned_potentials": {"cell_angstrom": [10.5, 10.5, 29.0], "elements": "O O O O O Si O Si O O O O Si O Si O Si O Si O O O O Si O Si Si Si O Si O O O Si O Si Si O Si Si O O Si O O Si O Si O O O O O O O Si Si O O O O Si O O O O O O Si O O Si O O O O Hf O Hf Hf Hf Hf O O O O O O O Hf O O O O O O Hf O Hf Hf O O O O O O Hf O O O O Hf O Hf O O O Hf O Hf O O O O Hf O O O O O Hf Hf Hf O O Hf Hf O O Hf O Hf Hf Hf O O Dy O O O Zr Zr O Zr Zr Zr O O O O O O O Zr Dy O O", "tags": "11101000101010011001111111101001000111111101001000110011101000000100001011211122222121222121112122121111212211212121222222112212221211111211211211111111111111111111111", "positions_angstrom": [[3.911, 1.973, 10.034], [2.868, 7.662, 9.713], [7.625, 1.051, 11.401], [7.817, 4.798, 7.886], [0.932, 4.211, 11.695], [1.522, 1.25, 6.136], [5.402, 3.393, 7.629], [4.64, 0.647, 6.267], [6.283, 9.662, 12.645], [2.52, 8.545, 5.316], [4.043, 4.98, 9.593], [1.077, 5.396, 6.616], [4.352, 0.568, 9.312], [9.558, 6.74, 7.848], [8.636, 4.002, 6.73], [9.491, 1.212, 9.491], [2.96, 6.112, 10.139], [3.071, 0.876, 6.022], [10.462, 2.067, 8.489], [6.05, 8.607, 14.985], [7.69, 5.664, 18.307], [7.849, 6.738, 9.991], [4.134, 4.916, 14.455], [0.547, 4.437, 10.107], [10.038, 1.979, 12.075], [2.332, 8.072, 13.648], [5.651, 8.384, 13.416], [1.106, 8.886, 6.033], [7.851, 5.163, 12.115], [4.436, 5.568, 5.634], [0.708, 10.421, 5.573], [0.824, 2.978, 9.52], [4.964, 9.688, 5.633], [10.241, 6.297, 6.428], [1.336, 2.779, 5.53], [10.181, 8.876, 12.631], [6.15, 0.39, 11.633], [2.249, 1.942, 12.177], [3.787, 2.252, 11.648], [9.233, 0.922, 11.098], [3.146, 6.123, 11.716], [9.56, 4.887, 9.771], [2.011, 4.146, 6.162], [1.866, 6.558, 13.972], [1.316, 8.785, 7.66], [4.153, 4.334, 8.114], [4.109, 3.743, 12.125], [5.995, 3.208, 6.105], [0.04, 7.7, 5.65], [4.352, 5.691, 7.255], [1.532, 5.575, 9.596], [9.786, 9.964, 11.47], [7.597, 3.036, 5.999], [9.241, 5.176, 5.761], [2.985, 10.202, 9.242], [0.857, 2.762, 12.545], [7.905, 6.689, 11.685], [9.753, 3.099, 7.471], [9.119, 7.631, 12.262], [5.626, 4.54, 5.24], [3.855, 8.33, 7.554], [4.02, 8.399, 5.925], [4.667, 7.1, 5.188], [5.421, 1.825, 5.501], [1.115, 1.322, 7.681], [5.51, 10.396, 10.229], [2.792, 3.655, 7.516], [5.012, 0.698, 7.851], [2.661, 8.774, 8.577], [3.067, 4.83, 5.12], [5.037, 1.396, 12.292], [8.626, 5.834, 8.816], [5.795, 2.946, 19.939], [7.619, 0.319, 18.276], [2.236, 1.947, 23.878], [0.376, 5.534, 18.225], [3.911, 9.397, 19.766], [2.215, 8.223, 19.864], [7.486, 8.344, 23.451], [2.234, 5.758, 22.356], [0.485, 8.345, 23.454], [0.486, 3.094, 23.453], [7.486, 6.871, 22.063], [5.692, 8.235, 19.913], [0.485, 9.596, 21.869], [9.059, 0.404, 16.147], [0.486, 1.623, 22.064], [5.736, 7.199, 23.877], [0.486, 4.346, 21.871], [5.759, 6.732, 18.466], [9.233, 9.638, 23.825], [9.34, 3.073, 16.256], [2.114, 5.522, 20.183], [3.99, 8.285, 13.373], [9.234, 1.947, 23.877], [0.239, 0.334, 18.12], [3.986, 8.344, 23.455], [7.484, 1.622, 22.063], [5.776, 1.458, 18.411], [5.735, 5.758, 22.355], [9.184, 2.898, 19.617], [3.924, 0.347, 18.288], [5.807, 5.51, 20.158], [5.782, 5.498, 16.681], [2.235, 7.198, 23.88], [0.779, 8.206, 17.706], [5.734, 0.509, 22.353], [9.235, 7.197, 23.879], [5.76, 0.263, 20.13], [2.18, 0.208, 20.215], [3.983, 4.344, 21.872], [0.475, 9.557, 19.701], [7.485, 9.595, 21.868], [2.184, 6.751, 18.45], [3.983, 9.594, 21.87], [4.274, 2.906, 17.868], [2.233, 9.639, 23.828], [2.234, 0.509, 22.354], [0.486, 6.872, 22.064], [9.235, 0.509, 22.352], [5.735, 1.948, 23.878], [5.734, 4.39, 23.83], [9.163, 8.37, 16.318], [9.272, 5.337, 20.323], [7.485, 3.094, 23.454], [3.985, 1.622, 22.065], [2.361, 3.165, 16.307], [3.985, 6.87, 22.067], [7.483, 4.345, 21.87], [2.232, 4.389, 23.83], [7.583, 4.168, 19.769], [9.236, 5.758, 22.355], [7.545, 9.39, 19.771], [3.975, 8.066, 17.895], [9.233, 0.104, 20.311], [2.346, 1.813, 17.856], [4.058, 4.018, 19.812], [9.235, 4.387, 23.827], [2.236, 5.73, 16.542], [9.224, 1.744, 17.81], [5.736, 9.64, 23.827], [0.432, 4.144, 19.79], [0.324, 9.651, 16.063], [3.985, 3.093, 23.455], [6.85, 3.819, 14.704], [2.109, 8.872, 15.043], [3.898, 9.636, 16.288], [2.066, 0.395, 16.423], [9.346, 5.606, 16.137], [7.273, 2.932, 17.831], [7.647, 4.402, 16.334], [3.9, 4.608, 16.451], [5.782, 0.365, 16.515], [0.524, 4.27, 16.343], [2.566, 4.935, 13.205], [7.448, 9.661, 16.333], [6.397, 7.122, 12.583], [1.298, 8.536, 12.454], [9.253, 8.208, 19.501], [2.338, 2.983, 19.698], [0.55, 2.941, 17.979], [7.147, 8.234, 17.838], [3.946, 5.534, 18.431], [9.296, 7.043, 17.778], [5.975, 4.691, 13.049], [10.082, 9.459, 14.121], [1.054, 3.499, 13.989]]}, "structure_after_r2SCAN": {"cell_angstrom": [10.5, 10.5, 29.0], "elements": "O O O O O Si O Si O O O O Si O Si O Si O Si O O O O Si O Si Si Si O Si O O O Si O Si Si O Si Si O O Si O O Si O Si O O O O O O O Si Si O O O O Si O O O O O O Si O O Si O O O O Hf O Hf Hf Hf Hf O O O O O O O Hf O O O O O O Hf O Hf Hf O O O O O O Hf O O O O Hf O Hf O O O Hf O Hf O O O O Hf O O O O O Hf Hf Hf O O Hf Hf O O Hf O Hf Hf Hf O O Dy O O O Zr Zr O Zr Zr Zr O O O O O O O Zr Dy O O", "tags": "11101000101010011001111111101001000111111101001000110011101000000100001011211122222121222121112122121111212211212121222222112212221211111211211211111111111111111111111", "positions_angstrom": [[3.935, 1.937, 10.007], [2.873, 7.644, 9.699], [7.613, 0.958, 11.368], [7.817, 4.798, 7.886], [0.915, 4.134, 11.69], [1.522, 1.25, 6.136], [5.402, 3.393, 7.629], [4.64, 0.647, 6.267], [6.278, 9.546, 12.601], [2.52, 8.545, 5.316], [4.067, 4.978, 9.584], [1.077, 5.396, 6.616], [4.359, 0.532, 9.302], [9.558, 6.74, 7.848], [8.636, 4.002, 6.73], [9.473, 1.193, 9.451], [2.976, 6.097, 10.137], [3.071, 0.876, 6.022], [10.462, 2.067, 8.489], [5.996, 8.274, 14.833], [7.753, 5.205, 18.102], [7.792, 6.702, 9.933], [4.184, 4.797, 14.333], [0.551, 4.422, 10.11], [10.027, 1.867, 12.025], [2.324, 7.909, 13.413], [5.623, 8.215, 13.259], [1.106, 8.886, 6.033], [7.866, 5.058, 12.023], [4.436, 5.568, 5.634], [0.708, 10.421, 5.573], [0.822, 2.964, 9.519], [4.964, 9.688, 5.633], [10.241, 6.297, 6.428], [1.336, 2.779, 5.53], [10.191, 8.737, 12.463], [6.144, 0.293, 11.615], [2.246, 1.865, 12.133], [3.788, 2.163, 11.618], [9.214, 0.829, 11.039], [3.176, 6.061, 11.707], [9.576, 4.9, 9.766], [2.011, 4.146, 6.162], [1.792, 6.426, 13.803], [1.316, 8.785, 7.66], [4.153, 4.334, 8.114], [4.114, 3.658, 12.04], [5.995, 3.208, 6.105], [0.04, 7.7, 5.65], [4.352, 5.691, 7.255], [1.552, 5.541, 9.602], [9.768, 9.858, 11.337], [7.597, 3.036, 5.999], [9.241, 5.176, 5.761], [2.979, 10.194, 9.244], [0.836, 2.657, 12.489], [7.879, 6.586, 11.606], [9.753, 3.099, 7.471], [9.12, 7.507, 12.136], [5.626, 4.54, 5.24], [3.855, 8.33, 7.554], [4.02, 8.399, 5.925], [4.667, 7.1, 5.188], [5.421, 1.825, 5.501], [1.115, 1.322, 7.681], [5.504, 10.323, 10.201], [2.792, 3.655, 7.516], [5.012, 0.698, 7.851], [2.661, 8.774, 8.577], [3.067, 4.83, 5.12], [5.014, 1.284, 12.274], [8.626, 5.834, 8.816], [5.843, 2.445, 19.766], [7.665, -0.14, 18.088], [2.283, 1.389, 23.671], [0.413, 5.086, 18.028], [3.957, 8.909, 19.551], [2.265, 7.715, 19.669], [7.532, 7.787, 23.244], [2.281, 5.201, 22.149], [0.532, 7.788, 23.247], [0.532, 2.537, 23.246], [7.532, 6.314, 21.856], [5.742, 7.727, 19.723], [0.531, 9.039, 21.662], [9.044, 0.042, 15.927], [0.533, 1.066, 21.856], [5.783, 6.642, 23.67], [0.533, 3.788, 21.664], [5.825, 6.273, 18.272], [9.28, 9.081, 23.618], [9.382, 2.675, 16.066], [2.165, 5.01, 19.968], [3.975, 8.164, 13.152], [9.281, 1.389, 23.67], [0.175, -0.189, 17.898], [4.033, 7.787, 23.247], [7.531, 1.064, 21.856], [5.836, 0.99, 18.24], [5.781, 5.2, 22.148], [9.235, 2.406, 19.41], [3.989, -0.083, 18.108], [5.854, 4.998, 19.934], [5.845, 5.078, 16.489], [2.282, 6.64, 23.672], [0.818, 7.751, 17.506], [5.781, -0.049, 22.146], [9.282, 6.64, 23.672], [5.811, -0.256, 19.928], [2.214, -0.308, 19.989], [4.03, 3.787, 21.665], [0.513, 9.055, 19.489], [7.531, 9.038, 21.66], [2.205, 6.287, 18.252], [4.03, 9.037, 21.663], [4.36, 2.487, 17.674], [2.279, 9.082, 23.62], [2.281, -0.048, 22.147], [0.532, 6.315, 21.857], [9.282, -0.048, 22.145], [5.782, 1.391, 23.671], [5.781, 3.832, 23.622], [9.205, 7.998, 16.092], [9.318, 4.821, 20.114], [7.532, 2.536, 23.247], [4.032, 1.065, 21.857], [2.451, 2.773, 16.094], [4.032, 6.313, 21.86], [7.53, 3.788, 21.663], [2.279, 3.832, 23.623], [7.631, 3.679, 19.56], [9.282, 5.201, 22.148], [7.598, 8.896, 19.569], [4.023, 7.65, 17.695], [9.276, -0.414, 20.108], [2.466, 1.434, 17.664], [4.125, 3.554, 19.606], [9.281, 3.83, 23.62], [2.264, 5.316, 16.303], [9.268, 1.31, 17.605], [5.782, 9.082, 23.62], [0.478, 3.66, 19.58], [0.358, 9.29, 15.91], [4.032, 2.536, 23.248], [6.861, 3.465, 14.497], [2.13, 8.649, 14.835], [3.949, 9.243, 16.114], [2.098, 0.016, 16.31], [9.373, 5.198, 15.919], [7.318, 2.487, 17.636], [7.703, 3.975, 16.147], [3.957, 4.221, 16.278], [5.822, -0.007, 16.323], [0.574, 3.849, 16.145], [2.577, 4.812, 13.166], [7.489, 9.279, 16.16], [6.383, 7.004, 12.408], [1.302, 8.396, 12.221], [9.294, 7.701, 19.294], [2.41, 2.501, 19.504], [0.62, 2.465, 17.763], [7.203, 7.778, 17.629], [3.982, 5.106, 18.219], [9.336, 6.62, 17.528], [6.004, 4.518, 12.954], [10.123, 9.268, 13.957], [1.018, 3.353, 13.949]]}, "notes_on_the_results": {"known_limit": "Where our DFT code holds a lanthanide's 4f shell in the core, it uses pslibrary's PAW files with an added f projector. That projector was set by agreement with VASP, so a repeat in VASP isn't wholly independent. "}, "run_times": ["melt and quench of 2 cells with the learned potential PET-MAD, 64 runs (167 atoms): 2,020 to 5,222 s each on 4 vCPUs (AMD EPYC, Intel Xeon).", "r²SCAN relaxation in our DFT code, 128 runs (167 atoms): 122 to 805 s each on 16 vCPUs (AMD EPYC, Intel Xeon).", "HSE06 single point in our DFT code, 4 runs (167 atoms): 458 to 646 s each on 16 vCPUs (AMD EPYC)."]}